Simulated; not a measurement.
{"material": "AlN with In on 25% of the cation sites, with the dopants confined to every second basal plane, stress-free", "wanted": "its permittivity, stiffness and piezoelectric constants", "series": ["AlN with 12 In on cation sites, in a cell of 48 formula units, stress-free: the dopants' arrangement changes", "AlN with 12 X on cation sites, in a cell of 48 formula units, with the dopants confined to every second basal plane, stress-free: the element X changes", "AlN with n In on cation sites, in a cell of 48 formula units, with the dopants confined to every second basal plane, stress-free: the number n changes"], "method": "Plane-wave PAW DFT in our DFT code, at 0 K, in a neutral periodic cell of 48 formula units, Al36In12N48, with a smooth cutoff centred at 570 eV (510 in HSE06). Structures were searched with the learned potential PET-MAD, and relaxed on the forces of r²SCAN+rVV10. The cell's a and c are relaxed, and it keeps its hexagonal shape. Values in r²SCAN, PBEsol, LDA and HSE06 are each relaxed again in that functional, on its own lattice. Gaps are between the last filled and the first empty level on four k-points that include Γ, after a search for lower electronic states. Optical permittivities and Born charges are by perturbation theory, on k-points that our DFT code refines. The ions' harmonic response, the stiffness and the Berry phases are by finite differences on the k-point (¼, ¼, ¼), and in HSE06 on those four points.", "definitions": "Permittivities are relative and at fixed strain, stiffnesses are at fixed field, and piezoelectric constants are the proper ones. All are those of one domain, with no part from moving walls, hopping defects or a change of phase. Axis 3 is c, from a cation to the anion that it bonds along c, and the tensors are averaged about it. d33f = e33/C33 and e31f = e31 − e33·C13/C33 are a clamped film's, kt² = e33²/(e33² + ε₀·ε33·C33), and the sound speed is the longitudinal one at open circuit. The effective polar frequency is that at which one vibration with all the Born charges' strength would give the ions' part of the permittivity. The shifts are means along axis 3, for a field or a strain along it, and linearity is tested only there. Coordinations are Hoppe's effective ones.", "known_errors": ["Mean errors of r²SCAN+rVV10 against measurements at room temperature, with marks that were set beforehand: undoped wurtzites' stiffness, 5% on 15 values (mark 10%); undoped wurtzites' piezoelectric constants, 17% on 6 values (mark 20%); undoped wurtzites' static permittivity, 8% on 5 values (mark 15%); AlScN's stiffness, 5% on 14 values (mark 10%) and 8% on 6 changes with doping (mark 50%); AlScN's piezoelectric constants e, 10% on 11 values (mark 20%) and 22% on 2 changes with doping (mark 50%); AlScN's piezoelectric constants d, 13% on 7 values (mark 30%); d33 in wurtzite alloys other than AlScN, 57% on 4 values (mark 30%), which misses; their gain in d33, 37% on 6 changes with doping (mark 50%); AlN alloys' coupling, 36% on 7 values (mark 30%) and 65% on 2 changes with doping (mark 50%), which misses; AlN alloys' sound speed, 6% on 5 values (mark 7%) and 20% on 3 changes with doping (mark 50%); AlN alloys' static permittivity, 19% on 8 values (mark 20%); wurtzites' optical permittivity, 12% on 11 values (mark 10%) and 37% on 5 changes with doping (mark 50%), which misses.", "For AlN and its alloys alone, the sizes were off by these amounts: static permittivity −35 to +15% (9 values); constants e −13 to +24% (14 values); constants d −22 to +28% (9 values); coupling −4 to +94% (7 values); stiffness −16 to +14% (19 values); optical permittivity −6 to −3% (3 values).", "Most alloys' measured values are films' or resonators', and laboratories differ by up to about half, so that error may not all be the method's. Strained films, GaN's piezoelectric constants and hosts other than AlN, GaN and ZnO weren't checked against measurements.", "Against denser k-meshes, in three alloys, the semilocal permittivities, stiffnesses and e33 moved by 0.2% at most, and the shears' e by under 2%.", "In 8 polar cells VASP, along our DFT code's patterns of shifts, differed on average by 12.6% in the ions' part of ε33, 1.2% in e33 and 0.3% in C33.", "In 12 nitride alloys, the standard deviation between two or three quasi-random arrangements was 0 to 8% in e33, 1 to 12% in d33f and 0 to 5% in ε33."], "phases": {"wurtzite": {"static_permittivity_33": {"r²SCAN+rVV10": 9.74, "r²SCAN": 9.78, "PBEsol": 10.43, "LDA": 10.1, "HSE06": 9.6}, "static_permittivity_11": {"r²SCAN+rVV10": 8.82, "r²SCAN": 8.86, "PBEsol": 9.4, "LDA": 9.13, "HSE06": 8.68}, "optical_permittivity_33": {"r²SCAN+rVV10": 5.03, "r²SCAN": 5.01, "PBEsol": 5.5, "LDA": 5.36, "HSE06": 4.84}, "optical_permittivity_11": {"r²SCAN+rVV10": 4.79, "r²SCAN": 4.77, "PBEsol": 5.23, "LDA": 5.09, "HSE06": 4.62}, "e33_C_per_m2": {"r²SCAN+rVV10": 1.19, "r²SCAN": 1.14, "PBEsol": 1.21, "LDA": 1.26, "HSE06": 1.19}, "e31_C_per_m2": {"r²SCAN+rVV10": -0.55, "r²SCAN": -0.53, "PBEsol": -0.57, "LDA": -0.59, "HSE06": -0.55}, "e15_C_per_m2": {"r²SCAN+rVV10": -0.39, "r²SCAN": -0.37, "PBEsol": -0.4, "LDA": -0.42, "HSE06": -0.38}, "d33_pm_per_V": {"r²SCAN+rVV10": 4.6, "r²SCAN": 4.4, "PBEsol": 5.1, "LDA": 5.0, "HSE06": 4.6}, "d31_pm_per_V": {"r²SCAN+rVV10": -2.2, "r²SCAN": -2.1, "PBEsol": -2.5, "LDA": -2.5, "HSE06": -2.2}, "d15_pm_per_V": {"r²SCAN+rVV10": -4.3, "r²SCAN": -4.0, "PBEsol": -4.7, "LDA": -4.8, "HSE06": -4.0}, "d33f_pm_per_V": {"r²SCAN+rVV10": 3.3, "r²SCAN": 3.19, "PBEsol": 3.59, "LDA": 3.55, "HSE06": 3.31}, "e31f_C_per_m2": {"r²SCAN+rVV10": -0.9, "r²SCAN": -0.86, "PBEsol": -0.93, "LDA": -0.98, "HSE06": -0.89}, "thickness_coupling_kt2_percent": {"r²SCAN+rVV10": 4.3, "r²SCAN": 4.0, "PBEsol": 4.5, "LDA": 4.8, "HSE06": 4.4}, "C33_GPa": {"r²SCAN+rVV10": 360, "r²SCAN": 357, "PBEsol": 337, "LDA": 356, "HSE06": 359}, "C11_GPa": {"r²SCAN+rVV10": 338, "r²SCAN": 336, "PBEsol": 317, "LDA": 332, "HSE06": 340}, "C12_GPa": {"r²SCAN+rVV10": 129, "r²SCAN": 126, "PBEsol": 124, "LDA": 132, "HSE06": 129}, "C13_GPa": {"r²SCAN+rVV10": 105, "r²SCAN": 103, "PBEsol": 102, "LDA": 108, "HSE06": 105}, "C44_GPa": {"r²SCAN+rVV10": 91, "r²SCAN": 92, "PBEsol": 84, "LDA": 87, "HSE06": 94}, "sound_speed_along_c_km_per_s": {"r²SCAN+rVV10": 9.12, "r²SCAN": 9.09, "PBEsol": 8.86, "LDA": 9.0, "HSE06": 9.11}, "gap_eV": {"r²SCAN+rVV10": 2.52, "r²SCAN": 2.53, "PBEsol": 2.01, "LDA": 2.18, "HSE06": 3.34}, "lattice_constants_A": {"r²SCAN+rVV10": [3.205, 5.193], "r²SCAN": [3.21, 5.2], "PBEsol": [3.211, 5.201], "LDA": [3.185, 5.161], "HSE06": [3.206, 5.185]}, "what_explains_them_in_r²SCAN+rVV10": {"c_over_a": 1.62, "mean_u": 0.3775, "least_and_most_buckling_of_a_column_A": [0.44, 0.76], "volume_per_cation_site_A3": 23.09, "density_g_per_cm3": 4.526, "by_element": {"Al": {"coordination": 4.0, "bond_A": 1.912, "bader_charge_e": 2.49, "born_charge_11_33_e": [2.56, 2.73], "shift_against_N_pm_per_MV_per_cm": 0.21, "shift_against_N_pm_per_percent_of_strain": 0.78}, "In": {"coordination": 4.0, "bond_A": 2.101, "bader_charge_e": 1.55, "born_charge_11_33_e": [2.67, 2.76], "shift_against_N_pm_per_MV_per_cm": 0.25, "shift_against_N_pm_per_percent_of_strain": 1.3}, "N": {"coordination": 3.8, "bond_A": 1.94, "bader_charge_e": -2.26, "born_charge_11_33_e": [-2.59, -2.74]}}, "largest_shear_stress_that_the_held_shape_leaves_GPa": 0.3, "effective_polar_frequency_11_33_per_cm": [598, 587], "ions'_part_of_the_permittivity_33": {"linear": 4.71, "between fields of ±1 MV/cm": 4.71}, "with_the_ions_clamped": {"e33_C_per_m2": -0.57, "C33_GPa": 445}, "ions'_part_of_e33_C_per_m2": {"linear": 1.75, "between strains of ±0.5%": 1.76}}}}, "changes": {"from": "AlN with In on 25% of the cation sites, stress-free", "the wurtzite phase's static permittivity along c": {"r²SCAN+rVV10": -0.41, "r²SCAN": -0.42, "PBEsol": -0.39, "LDA": -0.37, "HSE06": -0.4, "methods_agree_on_the_sign": "yes"}, "the wurtzite phase's e33, in C/m²": {"r²SCAN+rVV10": -0.17, "r²SCAN": -0.16, "PBEsol": -0.16, "LDA": -0.16, "HSE06": -0.15, "methods_agree_on_the_sign": "yes"}, "the wurtzite phase's d33 with its plane clamped, in pm/V": {"r²SCAN+rVV10": -0.62, "r²SCAN": -0.6, "PBEsol": -0.61, "LDA": -0.59, "HSE06": -0.56, "methods_agree_on_the_sign": "yes"}, "the wurtzite phase's thickness coupling kt², in %": {"r²SCAN+rVV10": -1.3, "r²SCAN": -1.2, "PBEsol": -1.1, "LDA": -1.2, "HSE06": -1.1, "methods_agree_on_the_sign": "yes"}, "the wurtzite phase's C33, in GPa": {"r²SCAN+rVV10": 14, "r²SCAN": 13, "PBEsol": 12, "LDA": 13, "HSE06": 12, "methods_agree_on_the_sign": "yes"}}, "r²SCAN+rVV10_structure_of_the_wurtzite_phase": {"cell_A": [[9.615, 0.0, 0.0], [0.0, 11.102, 0.0], [0.0, 0.0, 10.385]], "fractional_positions": {"Al": "0.9968 0.0085 0.9963; 0.1597 0.2465 0.9967; 0.9977 0.1668 0.2468; 0.1618 0.4125 0.2557; 0.9928 0.0061 0.4991; 0.1576 0.2499 0.4980; 0.9989 0.1673 0.7468; 0.1626 0.4124 0.7450; 0.9969 0.6637 0.2613; 0.1606 0.9212 0.2519; 0.9909 0.4938 0.4990; 0.9980 0.6641 0.7414; 0.1623 0.9215 0.7507; 0.3317 0.1733 0.2551; 0.5062 0.4160 0.2547; 0.5063 0.2521 0.4985; 0.3308 0.1717 0.7452; 0.5043 0.4176 0.7455; 0.3329 0.6663 0.2546; 0.5037 0.9190 0.2582; 0.3321 0.6666 0.7530; 0.5029 0.9184 0.7478; 0.8351 0.2499 0.9947; 0.6696 0.1678 0.2586; 0.8311 0.4138 0.2530; 0.6740 0.0036 0.5003; 0.8348 0.2494 0.4979; 0.6700 0.1677 0.7392; 0.8310 0.4133 0.7441; 0.6715 0.4946 0.9960; 0.6708 0.6622 0.2554; 0.8358 0.9175 0.2593; 0.6757 0.4948 0.4990; 0.8331 0.7475 0.4993; 0.6706 0.6618 0.7463; 0.8362 0.9178 0.7394", "In": "0.9938 0.4923 0.0014; 0.1596 0.7561 0.0029; 0.1587 0.7541 0.5012; 0.3315 0.0060 0.0026; 0.5052 0.2517 0.9991; 0.3319 0.0100 0.4996; 0.3307 0.4917 0.0013; 0.5072 0.7449 0.0023; 0.3323 0.4893 0.4991; 0.5099 0.7491 0.5026; 0.6771 0.0049 0.0030; 0.8356 0.7528 0.0014", "N": "0.9960 0.0013 0.1850; 0.1648 0.2493 0.1857; 0.9956 0.1667 0.4339; 0.1447 0.4074 0.4363; 0.0002 0.0035 0.6828; 0.1633 0.2482 0.6823; 0.9971 0.1691 0.9362; 0.1610 0.3975 0.9249; 0.9979 0.4991 0.2070; 0.1633 0.7508 0.2107; 0.9836 0.6549 0.4413; 0.1470 0.9311 0.4298; 0.9977 0.4969 0.6851; 0.1663 0.7531 0.7054; 0.9992 0.6602 0.9183; 0.1492 0.9312 0.9301; 0.3338 0.0026 0.2114; 0.5027 0.2491 0.2060; 0.3318 0.1925 0.4363; 0.5218 0.4103 0.4356; 0.3331 0.0019 0.7053; 0.5005 0.2507 0.6851; 0.3191 0.1801 0.9259; 0.5162 0.4255 0.9251; 0.3328 0.4962 0.2109; 0.5031 0.7501 0.2102; 0.3330 0.6661 0.4306; 0.5169 0.9280 0.4361; 0.3318 0.4984 0.7050; 0.5019 0.7488 0.7074; 0.3295 0.6662 0.9304; 0.5046 0.9191 0.9263; 0.6702 0.0014 0.2085; 0.8317 0.2498 0.1861; 0.6708 0.1671 0.4431; 0.8321 0.4100 0.4376; 0.6682 0.0006 0.6849; 0.8360 0.2494 0.6823; 0.6838 0.1745 0.9197; 0.8184 0.4047 0.9281; 0.6686 0.4989 0.1856; 0.8343 0.7512 0.2082; 0.6849 0.6535 0.4359; 0.8346 0.9155 0.4438; 0.6687 0.4984 0.6822; 0.8325 0.7501 0.6844; 0.6750 0.6478 0.9263; 0.8516 0.9247 0.9203"}}, "run_times": ["one phase's search with PET-MAD, and its r²SCAN+rVV10 relaxations in our DFT code, 2 runs (96 atoms): 148 to 173 s each on 8 vCPUs (AMD EPYC).", "r²SCAN+rVV10 relaxations and responses to fields and strains, for 1 phase, in our DFT code (96 atoms): 51 s on one H200.", "the phases relaxed again in r²SCAN, in our DFT code, with steps from PET-MAD (96 atoms): 50 s on 8 vCPUs (AMD EPYC).", "r²SCAN relaxations and responses to fields and strains, for 1 phase, in our DFT code (96 atoms): 33 s on one H200.", "the phases relaxed again in PBEsol, in our DFT code, with steps from PET-MAD (96 atoms): 39 s on 8 vCPUs (AMD EPYC).", "PBEsol relaxations and responses to fields and strains, for 1 phase, in our DFT code (96 atoms): 33 s on one H200.", "the phases relaxed again in LDA, in our DFT code, with steps from PET-MAD (96 atoms): 50 s on 8 vCPUs (AMD EPYC).", "LDA relaxations and responses to fields and strains, for 1 phase, in our DFT code (96 atoms): 28 s on one H200.", "HSE06 relaxations and responses to fields and strains, for 1 phase, in our DFT code (96 atoms): 122 s on one H200."]}